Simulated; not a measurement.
{"film": "amorphous In–Ga–Sn–Zn oxide (In:Ga:Sn:Zn = 2:1:1:2)", "defect": "one added H", "series": "Added H atoms in amorphous In–Ga–Sn–Zn oxide (In:Ga:Sn:Zn = 2:1:1:2), from site to site", "method": "Plane-wave PAW DFT in our DFT code, at the one k-point (¼, ¼, ¼) and at the film's own fixed lattice. r²SCAN found the structures, with the middle of a smooth cutoff at 330 eV in the searches and then at 540 eV. HSE06, DD-PBE0 and HISS are single points at those structures, at 510 eV. DD-PBE0 has 1/ε∞ = 0.259 of exact exchange, by the film's calculated ε∞, and HISS is a double range-separated hybrid. An even number of electrons was relaxed without spin, and then tested for a lower magnetic state in r²SCAN, but in the hybrids only at saddles with a narrow gap. \"HSE06, relaxed\" is no single point, but has each structure converged again in HSE06. At each charge DFT relaxed starting structures about the site, and for a full shell that stayed there a learned potential proposed more. The lowest form at the site was taken, which needn't be the lowest in the cell. Where hops were searched, it then settled, step by step, into any lower minimum that it reaches with its electrons kept, either over less than 0.2 eV or, if that minimum is no hop away, by a way no higher than its lowest hop. Values are for the settled form unless they say otherwise. H was searched throughout one sphere, of radius 3.5 Å about an O, so its forms lie at different places. At +1 it's a hydroxyl. At −1 it was searched as H⁻ on metal, and separately as a hydroxyl beside two electrons that metals trap within 4.2 Å of the H, and a level takes the lower of those in each method unless it says otherwise. That second search mostly began by drawing two metals together as the O between them made way, or by making room for a lone pair on any Sn, Sb or Ge. It had no learned potential, hops or settling, so how fast its form arises is unknown, and charge 0 wasn't started from it. A formation energy has the Fermi level at the conduction edge, counts O from ½O₂ and H from ½H₂ at rest, and has Kumagai and Oba's correction for a charge's images. A level (q/q′) is the Fermi level at which those charges tie. Levels are counted from the same method's conduction edge in the perfect cell, with its atoms at rest, so a negative one is in the gap and a positive one in the band. That edge is at Γ, from a 2×2×2 mesh. Electrons that spread over more than a quarter of the atoms are the band's, and give no value. Atoms' shares and charges, lengths and harmonic wavenumbers are r²SCAN's. A free energy adds the ideal gas and three modes for each atom that comes or goes, and no other change in the film's vibrations or edges. To see whether the glass itself had relaxed, each full shell's form was undone, with any missing O put back in the best of up to 25 holes. A form one hop away wasn't, and may include such a gain. It's the end of one of the lowest few hops, and others may end lower. A metal counts as bonded to O and to H within 2.65 and 2.45 Å for In, 2.35 and 2.2 Å for Ga, 2.6 and 2.35 Å for Sn and 2.5 and 2.25 Å for Zn. A bond to O is broken or made if it passes that by 0.15 Å on both sides. Coordinates are in Å from the O, the vacant site, the H or the middle of two H.", "film's_making": "The film is modelled by 6 cubic and periodic cells of 145 atoms, with no surface and no hydrogen of their own. They're fully oxidised (In at +3, Ga at +3, Sn at +4, Zn at +2), so no cation dopes them, and they have no carriers. A learned potential cooled each from a melt, at 30 K/ps from 1,900 to 700 K, at no pressure. Its cations began mixed at random, and cells so small can't show whether they would separate. 1 more of this film's cells was dropped for beginning to crystallise. r²SCAN relaxed the cells to zero pressure, though a cube keeps a shear stress, mostly of 1 to 2 GPa, and aged them: it put a vacancy (neutral, and +2) or a proton at each O, or a hydride beside each metal atom, relaxed, undid that and relaxed again, and kept forms that were over 0.04 eV lower with no O–O or metal–metal bond. A wider search can still find lower ones. A sputtered or ALD film isn't made so, and its structure may differ.", "known_errors": "A random sample of defects was repeated, across some tens of amorphous oxides of In or Sn with various other cations. At the same structures, 34 r²SCAN levels differed in VASP by 0.03 eV, and 70 formation energies by 0.05 (root mean squares; 2 and 4% of the gap). From each method's conduction edge, 136 levels lay on average 0.53 eV higher in r²SCAN than in the RPA with G₀W₀'s edge, and 0.38 higher in HSE06 (20 and 14% of G₀W₀'s gap). DD-PBE0's and HISS's differed from the RPA's by 2 and 4% of it (root mean squares), though their gaps are 19 and 23% wider. None of those was a one-electron level, or that of a hydroxyl's own search. At 16 sites in ten oxides with other cations than In, Ga and Zn, about 50% more starts were added to r²SCAN's search for a hydroxyl at −1. Fourteen kept their energy within 0.05 eV. One came out 0.09 eV higher, and one 0.74 lower, which lowers its level by about a third of r²SCAN's gap. The following tests are of the same methods in amorphous In–Ga–Zn oxides. At 34 sites r²SCAN's search was repeated with twice the effort and another seed. Of their 60 forms, 49 kept their energy within 0.05 eV. Seven came out lower, by up to 0.4 eV (about 30% of r²SCAN's gap), and four higher, by up to 0.75. Forms in five compositions were relaxed again in cells eight times as large, in r²SCAN at the lower cutoff and with no new search. Some bare vacancies then gave their electrons to the band, and fell by 0.4 to 1.5 eV (30% of r²SCAN's gap or more), so the small cell can hold forms that a film wouldn't. They were all three neutral ones whose filled level lay within 0.3 eV of the conduction edge, three of 13 from there to 0.7, and seven of nine at +1 within 0.6, but none of 13 deeper forms. With electrons kept at the defect, 39 levels moved by 0.05 eV (root mean square; 4% of that gap), and 81 formation energies by 0.06, but 20 others, in which more than five atoms move over 0.5 Å, by 0.18 (15%). Those tests were made before the hydroxyl was searched at −1. With about twice the starts its energy stayed within 0.05 eV at 17 of 24 sites, fell at six, by up to 0.3 eV (about 25% of r²SCAN's gap), and rose at one, by 0.4. A site then also starts from the whole cell's other minima, which lowered about one in eight, by a median of 0.3 eV and up to 1.2. Others may be missed by as much. In cells eight times as large, 20 forms with two electrons trapped beside one H were relaxed again too. Five of the nine whose filled level lay over r²SCAN's conduction edge or within 0.3 eV of it gave them to the band, but none of 11 deeper ones. With their electrons kept, their levels moved by 0.05 eV (root mean square; 3% of r²SCAN's gap). With the hydroxyl, 13 r²SCAN levels differed in VASP by 0.02 eV (2% of the gap), and 11 lay on average 0.57 eV over the RPA's, HSE06's 0.36 over, DD-PBE0's 0.04 under and HISS's 0.06 over (19, 12, 1 and 2% of G₀W₀'s gap). The correction for images puts its whole charge at the H, which by a model of two point charges lowers its level by about 0.02 eV.", "lab_check": "Nothing that this method gives for defects in this film has been checked against measurements. Against six measured amorphous oxides with Sn or Mg, HSE06's gaps were on average 31% too narrow, and HISS's and DD-PBE0's 12 and 15% off (root mean squares). What follows is of the same method in oxides of In, Ga and Zn alone. We found no measured thermodynamic level or formation energy of this defect in an amorphous film, so those and their trends with composition are unchecked. r²SCAN and HSE06 make H a shallow donor in crystalline ZnO, In₂O₃ and β-Ga₂O₃, as H or muonium is observed to be, while DD-PBE0 and HISS put its (+1/−1) level 0.3 eV under β-Ga₂O₃'s conduction edge. In dense amorphous InGaZnO₄ each method makes the lowest H⁺ stabler than the lowest H⁻ up to the conduction edge, in all eight cells, and in HSE06 no neutral atom was stable at any of 58 sites, as measured carriers and muons imply. A hydroxyl beside two trapped electrons, which was searched after that check, is stabler than the cell's lowest H⁺ at the edge in one of them in DD-PBE0 and HISS, and in none in r²SCAN or HSE06. With no bar set, H⁻'s filled level there (at the 50 or so sites where it stood out from the valence band) was on average 27% shallower in HSE06 than a measured state that grows with H but may be OH's, and 3 to 6% deeper in HISS and DD-PBE0. Five of hydrogen's harmonic wavenumbers in crystalline ZnO and In₂O₃ were 5.3% from measured ones in r²SCAN (root mean square, with the stretches' anharmonicity taken out), which just misses our bar of 5%. HSE06's gap of amorphous InGaZnO₄ is 21% under measured ones, and DD-PBE0's and HISS's are 8 to 9% over.", "cell": {"atoms": "In20 Ga10 Sn10 Zn20 O85", "side_Å": 12.06, "film's_density_g/cm³": 6.36}, "site": "cell 2, site 86, an O that was chosen at random, apart from its cell's others", "cell's_gap_eV": {"r²SCAN": 0.99, "HSE06": 2.07, "DD-PBE0": 2.85, "HISS": 2.99, "HSE06, relaxed": 2.17}, "calculated_static_permittivity_in_the_correction": 14.9, "charges": [{"charge": "+1", "starting_structures": "57, of which 10 went to another place or bonding", "hydrogen_is": "a hydroxyl", "hydrogen": [{"nearest_O_Å": 0.987, "next_O_Å": 1.71, "between_those_O_Å": 2.66, "nearest_O's_metals": "Ga at 1.91 Å (5 O), In at 2.23 Å (5 O)", "Bader_charge_e": 0.6}], "from_the_chosen_site_Å": 1.87, "film's_change": {"furthest_move": "In by 0.74 Å", "move_over_0.5_Å": "1 In", "bonds_broken": "1 In–O", "bonds_made": "1 In–O"}, "atoms_within_3.5_Å_xyz": "H 0.00 0.00 0.00; O 0.53 -0.13 0.82; O -1.11 -0.27 -1.27; Ga 2.09 0.89 0.38; O 1.17 1.69 -1.16; In 0.04 -2.29 0.64; In -2.09 1.38 -0.27; O 1.26 -2.07 -1.03; O -0.72 2.57 0.74; In 0.25 -1.27 -2.74; O -2.77 0.36 1.43; O -1.09 -1.83 2.37; Ga -2.33 -1.65 -1.53; Ga 0.52 3.29 -0.44; O -2.05 -2.68 0.00; O 1.88 2.60 1.16; In -1.31 0.19 3.18", "H's_wavenumbers_cm⁻¹": [3280, 1135, 967], "formation_energy_eV": {"r²SCAN": -0.62, "HSE06": -0.55, "DD-PBE0": -0.22, "HISS": -0.24, "HSE06, relaxed": -0.5}, "of_which_the_images'_correction_in_r²SCAN_eV": 0.09, "to_add_for_a_free_energy_eV": {"for its H, against 0.05 bar of H₂": {"100 °C": 0.45, "250 °C": 0.58}}}, {"charge": "0", "searched_without": "any start from the hydroxyl beside trapped electrons, which with one electron may be a form too, and the lowest", "starting_structures": "2, of which 2 gave electrons to the conduction band", "no_form": "r²SCAN found none here, and the hybrids weren't tried."}, {"charge": "−1", "searched_as": "H⁻ on metal", "starting_structures": "45, of which 7 went to another place or bonding and 10 gave electrons to the conduction band", "hydrogen_is": "H on metal", "hydrogen": [{"nearest_O_Å": 2.465, "its_metals": "Ga at 1.65 Å (4 O)", "Bader_charge_e": -0.47}], "from_the_chosen_site_Å": 2.82, "film's_change": {"furthest_move": "O by 0.56 Å", "move_over_0.5_Å": "1 O and 1 Zn", "bonds_made": "1 Zn–O"}, "atoms_within_3.5_Å_xyz": "H 0.00 0.00 0.00; Ga 0.78 -0.78 1.24; O -0.72 -0.32 2.34; Zn -2.06 -0.45 -1.33; O -0.18 -1.41 -2.11; In -1.51 1.49 1.47; O -0.70 1.84 -1.67; In 1.20 2.20 -0.78; O 1.79 -1.95 0.16; Zn 1.68 -1.34 -1.76; O 0.42 2.44 1.28; O 2.23 0.32 1.64; O 2.43 0.47 -1.29; O -2.79 0.09 0.56; Zn -2.05 -1.56 1.47; O -2.17 -2.30 -0.48", "H's_wavenumbers_cm⁻¹": [1552, 881, 638], "highest_filled_Kohn–Sham_level_with_over_8%_on_H,_where_near_or_over_the_valence_edge_eV": {"r²SCAN": -0.91, "HSE06": -1.74, "DD-PBE0": -2.5, "HISS": -2.54, "HSE06, relaxed": -1.83}, "formation_energy_eV": {"r²SCAN": 1.47, "HSE06": 1.4, "DD-PBE0": 1.05, "HISS": 1.1, "HSE06, relaxed": 1.34}, "of_which_the_images'_correction_in_r²SCAN_eV": 0.1, "a_lower_form_one_hop_away": {"hop": "from H on metal to a hydroxyl", "barrier_in_r²SCAN_eV": 1.76, "formation_energy_eV": {"r²SCAN": 1.39, "HSE06": 1.28, "DD-PBE0": 0.95, "HISS": 1.05, "HSE06, relaxed": 1.22}}, "to_add_for_a_free_energy_eV": {"for its H, against 0.05 bar of H₂": {"100 °C": 0.31}}}, {"charge": "−1", "searched_as": "a hydroxyl beside two trapped electrons", "starting_structures": "102, of which 57 gave electrons to the conduction band, 22 went to another place or bonding and 3 trapped their charge elsewhere in the film", "hydrogen_is": "a hydroxyl", "hydrogen": [{"nearest_O_Å": 0.986, "next_O_Å": 2.77, "between_those_O_Å": 3.05, "nearest_O's_metals": "Ga at 1.93 Å (5 O), Zn at 2.01 Å (4 O), In at 2.42 Å (6 O)", "Bader_charge_e": 0.5}], "trapped_electrons": {"of_the_highest_filled_level": "In with 3 O has 18% (and gains 0.62 e), Zn with 4 O has 17% (and gains 0.40 e)", "closest_of_those_metals": "In–Zn at 2.70 Å, against 3.35 in the perfect film"}, "from_the_chosen_site_Å": 3.42, "film's_change": {"furthest_move": "O by 2.53 Å", "move_over_0.5_Å": "4 O, 4 Zn and 1 In", "bonds_broken": "4 In–O, 1 Ga–O and 7 Zn–O", "bonds_made": "2 In–O, 1 Ga–O and 3 Zn–O"}, "atoms_within_3.5_Å_xyz": "H 0.00 0.00 0.00; O 0.38 0.01 0.91; Zn 0.29 0.90 -1.93; In -1.73 -0.82 -1.42; Ga -0.57 1.33 1.96; Zn 0.86 -1.88 1.38; O 1.12 2.38 -0.85; O -1.54 2.24 0.58; In 2.29 1.48 0.73; O -1.55 -2.56 -0.19; O 1.85 -0.32 -2.37; O 1.51 -2.81 -0.12; O 3.25 -0.17 -0.05; O 0.93 2.45 2.02; Zn 1.60 -2.25 -2.00; O -3.41 -0.15 -0.39", "H's_wavenumbers_cm⁻¹": [3207, 917, 843], "trapped_electrons'_Kohn–Sham_level_eV": {"r²SCAN": -0.33, "HSE06": -0.88, "DD-PBE0": -1.6, "HISS": -1.38, "HSE06, relaxed": -0.97}, "formation_energy_eV": {"r²SCAN": 1.39, "HSE06": 1.24, "DD-PBE0": 0.89, "HISS": 0.84, "HSE06, relaxed": 1.19}, "of_which_the_images'_correction_in_r²SCAN_eV": 0.09, "relaxed_at_+1,_in_r²SCAN_at_the_lower_cutoff": {"over_the_form_given_at_+1_eV": 1.21, "film's_furthest_atom_from_its_first_place_Å": 2.5}}], "level_(+1/−1)_from_the_conduction_edge_eV": {"r²SCAN": 1.0, "HSE06": 0.89, "DD-PBE0": 0.55, "HISS": 0.54, "HSE06, relaxed": 0.85}, "that_level_with_each_form_at_−1_eV": {"searched as H⁻ on metal": {"r²SCAN": 1.04, "HSE06": 0.97, "DD-PBE0": 0.64, "HISS": 0.67, "HSE06, relaxed": 0.92}, "searched as a hydroxyl beside two trapped electrons": {"r²SCAN": 1.0, "HSE06": 0.89, "DD-PBE0": 0.55, "HISS": 0.54, "HSE06, relaxed": 0.85}}, "that_level_with_the_lower_forms_one_hop_away_eV": {"r²SCAN": 1.0, "HSE06": 0.89, "DD-PBE0": 0.55, "HISS": 0.54, "HSE06, relaxed": 0.85}, "stable_charge_at_the_conduction_edge,_before_any_hop": {"r²SCAN": "+1", "HSE06": "+1", "DD-PBE0": "+1", "HISS": "+1", "HSE06, relaxed": "+1"}, "those_methods_agree_on_it": true, "notes": ["In the second form at −1, the film doesn't go back once the defect is undone, but in r²SCAN stays 1.13 eV over where it began."], "note_on_the_runs": "A run of rough relaxations has up to four, with the time of all and the steps of the longest.", "run_times": ["rough r²SCAN relaxations of a search, in our DFT code, 61 runs (145 to 146 atoms): 96 to 2,299 s each on 4 vCPUs (AMD EPYC, AMD EPYC 9755, Intel Xeon).", "relaxations with a learned potential, and not DFT, 2 runs (146 atoms): 7 to 10 s each on one shared H100.", "r²SCAN relaxation and single point, in our DFT code, 5 runs (145 to 146 atoms): 129 to 703 s each on 8 vCPUs (AMD EPYC, AMD EPYC 9755, Intel Xeon).", "single points in HSE06, DD-PBE0, HISS, with the search for lower states, in our DFT code, 4 runs (145 to 146 atoms): 36 to 48 s each on one H100.", "HSE06 relaxation and single point, in our DFT code, 4 runs (145 to 146 atoms): 21 to 27 s each on one H100.", "r²SCAN force constants by finite differences, in our DFT code, 3 runs (146 atoms): 194 to 680 s each on 8 vCPUs (AMD EPYC 9755, Intel Xeon).", "the molecule H₂ in each method, in our DFT code (2 atoms): 61 s on one H200.", "single points in r²SCAN, HSE06, DD-PBE0, HISS, with the search for lower states, in our DFT code (145 atoms): 93 s on one H100.", "single points in HSE06, with the search for lower states, in our DFT code (145 atoms): 31 s on one H100."]}